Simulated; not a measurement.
{"material": "amorphous Si₄₀C₃₅N₂₅ at 2.489 g/cm³", "family": "covalent amorphous films", "design": {"base": "Si", "second": "N", "second_percent": 25, "third": "C", "third_percent": 35, "fourth": null, "fourth_percent": 0, "packing": 87}, "nominal_atomic_percent": {"C": 35.0, "N": 25.0, "Si": 40.0}, "method": "One cell of this glass, which learned potentials quenched from the melt and DFT then relaxed. One cell's values scatter about the glass's. Springs hindered gas molecules from forming while it was hot, and where there is Si they also hinder any O from bonding to C or H. The density is an input. So fast a quench leaves far more dangling bonds than a real film has, and the composition may really crystallise or unmix. VASP then calculated the cells in r²SCAN+rVV10 at one k-point, without spin. A cell counts as relaxed if no force is over 0.15 eV/Å. A learned potential proposes how the ions follow a strain or a field, and directions in which it slides are pinned. That can leave one cell's modulus a fifth too high. The moduli are Voigt's averages, an upper bound. Neighbours are counted within 0.4 Å of the sum of their covalent radii but not across four-membered rings, and their means are over the atoms other than hydrogen. The mean bond length averages each kind of bond's median, and leaves out bonds to hydrogen. The formation energy is from the elements' crystals and molecules, whose runs had their own cutoff and k-meshes, with no correction. The electrons' responses are plain r²SCAN's. The spectrum is of independent electrons on a finer mesh, with the empty bands raised by HSE06's shift. The index is at 633 nm, from ε∞ in a finite field, with that spectrum's dispersion. A defect's absorption can pull a cell's index below √ε∞.", "check_against_measurements": {"summary": "Against measurements on deposited films, at their measured densities, this method's mean error, and its root-mean-square error in a change, were: Young's modulus 15% high and 31% (9 cases, and 4 with no value); index 31% high and 76% (10 cases, and 7 with no value); dielectric constant κ 4% low and 23% (13 cases, and 1 with no value). Over amorphous materials of all sorts, they were 1% high and 2% for 50 bond lengths, and 1% high and 13% for 53 coordination numbers. The index did no better than predicting no change. No formation energy or thermal conductivity was compared.", "properties": {"Young's modulus": {"bar": "missed, with an error in a change of 31%, against a bar of 22% and 143% for predicting no change", "least_change_taken_as_resolved": "37%"}, "dielectric constant κ": {"bar": "missed, with an error in a change of 23%, against a bar of 15% and 40% for predicting no change", "least_change_taken_as_resolved": "27%"}, "mean bond length": {"bar": "missed, with an error in a change of 2.7% among films, against a bar of 2% and 22% for predicting no change", "least_change_taken_as_resolved": "4%"}, "mean coordination number": {"bar": "missed, with an error in a change of 13% (15% among films), against a bar of 10% and 69% for predicting no change", "least_change_taken_as_resolved": "17%"}}, "failed": {"refractive index": "an error in a change of 76%, against a bar of 3.5% and 18% for predicting no change"}}, "atoms_in_the_cell": {"C": 36, "N": 26, "Si": 41}, "density_g_per_cm3": 2.489, "youngs_modulus_gpa": 211.082, "mean_coordination": 3.437, "mean_bond_length_angstrom": 1.806, "formation_energy_ev_per_atom": -0.126, "pressure_gpa": -8.094, "bulk_modulus_gpa": 127.44, "shear_modulus_gpa": 86.23, "hse06_gap_between_levels_at_gamma_ev": 0.765, "failures": ["It gave no response to a field. Its ε∞ was very uneven or far too large, as a level in the gap can make it, and is left out."], "structure_from_the_learned_potential": {"cubic_cell_side_angstrom": 10.913, "positions_angstrom": {"C": [[8.163, 9.804, 7.874], [6.74, 7.883, 9.278], [9.964, 4.623, 8.531], [4.908, 2.975, 4.732], [7.796, 1.295, 3.263], [0.435, 8.996, 5.756], [4.121, 4.706, 7.458], [7.455, 2.027, 8.295], [3.376, 9.941, 0.633], [9.907, 8.336, 9.998], [0.865, 8.516, 0.928], [4.374, 2.077, 5.381], [6.381, 5.68, 6.943], [0.826, 5.744, 10.717], [6.831, 2.958, 0.06], [10.681, 5.104, 0.348], [9.048, 5.801, 8.323], [3.804, 6.33, 5.127], [3.265, 2.723, 1.024], [10.821, 10.743, 7.659], [5.551, 4.628, 7.374], [9.93, 3.867, 3.188], [10.835, 8.46, 0.018], [5.072, 6.11, 4.533], [0.529, 6.697, 4.156], [0.959, 5.985, 2.883], [7.87, 0.168, 2.564], [6.216, 8.545, 5.84], [3.19, 3.6, 2.078], [4.549, 2.374, 9.209], [7.773, 3.931, 0.352], [3.102, 7.523, 5.166], [8.634, 1.953, 7.495], [3.332, 0.003, 10.588], [0.248, 3.01, 3.45], [0.047, 9.444, 7.026]], "N": [[7.848, 2.153, 4.108], [8.829, 4.344, 5.836], [1.537, 5.983, 7.073], [0.875, 1.611, 9.863], [6.622, 10.77, 10.43], [10.586, 0.166, 3.526], [3.792, 10.131, 5.61], [2.1, 3.995, 5.011], [8.886, 0.697, 10.729], [1.734, 0.998, 5.122], [5.183, 10.361, 8.137], [8.675, 10.339, 5.422], [8.732, 6.279, 2.057], [2.716, 0.859, 7.717], [4.745, 8.687, 3.066], [1.372, 0.648, 1.555], [3.405, 6.999, 1.121], [6.139, 6.253, 1.075], [0.401, 2.612, 6.874], [4.316, 4.716, 10.451], [8.751, 7.359, 5.82], [4.391, 4.436, 2.256], [7.057, 4.533, 3.271], [9.255, 8.634, 3.418], [7.616, 8.713, 1.084], [2.11, 9.664, 3.409]], "Si": [[7.434, 1.394, 10.031], [9.855, 9.399, 8.509], [8.043, 7.814, 2.543], [1.851, 9.944, 1.73], [1.39, 7.238, 5.719], [8.409, 3.811, 4.17], [8.999, 0.28, 6.939], [9.515, 3.964, 10.346], [8.255, 5.817, 6.62], [3.411, 4.153, 9.036], [10.056, 7.731, 4.672], [3.486, 9.039, 4.217], [5.702, 7.32, 7.506], [2.136, 1.385, 0.207], [4.868, 3.083, 10.905], [10.223, 5.343, 2.185], [7.417, 5.209, 1.689], [5.389, 4.487, 3.742], [5.973, 7.719, 4.014], [5.977, 2.994, 8.195], [10.228, 1.813, 0.016], [9.711, 3.369, 7.106], [4.896, 9.426, 6.701], [4.383, 8.491, 1.296], [1.742, 4.199, 3.281], [4.492, 5.643, 0.958], [1.028, 5.209, 8.665], [1.008, 1.305, 8.072], [0.987, 10.452, 4.478], [6.665, 9.788, 8.977], [6.339, 7.819, 0.244], [7.941, 8.927, 6.198], [3.18, 0.784, 6.014], [8.54, 7.156, 9.386], [4.024, 0.584, 8.914], [0.056, 1.455, 2.339], [9.085, 10.303, 3.744], [1.661, 6.808, 1.212], [7.818, 10.452, 0.806], [1.033, 2.619, 5.228], [2.868, 5.094, 6.194]]}}, "structure_relaxed_by_dft": {"cubic_cell_side_angstrom": 10.913, "positions_angstrom": {"C": [[8.184, 9.769, 7.918], [6.69, 7.856, 9.266], [9.908, 4.654, 8.473], [4.923, 2.933, 4.721], [7.763, 1.295, 3.265], [0.46, 9.002, 5.724], [4.084, 4.493, 7.42], [7.453, 2.076, 8.259], [3.382, 9.93, 0.642], [9.925, 8.239, 9.967], [0.848, 8.52, 0.928], [4.382, 2.037, 5.368], [6.121, 5.75, 6.451], [0.86, 5.733, 10.65], [6.82, 3.036, 10.77], [10.708, 5.081, 0.298], [8.858, 5.769, 8.277], [3.839, 6.319, 5.282], [3.304, 2.721, 1.109], [10.856, 10.722, 7.698], [5.436, 4.7, 7.352], [9.906, 3.856, 3.138], [10.806, 8.414, 0.032], [5.302, 6.023, 4.965], [0.537, 6.736, 4.102], [0.962, 5.972, 2.824], [7.89, 0.181, 2.559], [6.237, 8.607, 5.831], [3.182, 3.611, 2.15], [4.575, 2.396, 9.262], [7.848, 3.963, 0.292], [3.15, 7.477, 5.121], [8.545, 1.976, 7.443], [3.368, 0.01, 10.589], [0.213, 3.007, 3.445], [0.038, 9.449, 6.989]], "N": [[7.772, 2.135, 4.138], [8.785, 4.346, 5.775], [1.576, 6.005, 7.084], [0.858, 1.582, 9.889], [6.608, 10.742, 10.447], [10.605, 0.155, 3.524], [3.769, 10.108, 5.629], [2.062, 3.983, 5.023], [8.882, 0.672, 10.742], [1.726, 0.994, 5.121], [5.227, 10.417, 8.115], [8.688, 10.388, 5.46], [8.751, 6.273, 2.032], [2.73, 0.888, 7.72], [4.787, 8.614, 3.088], [1.387, 0.658, 1.569], [3.421, 6.999, 1.081], [6.141, 6.213, 1.08], [0.321, 2.573, 6.851], [4.288, 4.682, 10.466], [8.74, 7.373, 5.802], [4.361, 4.501, 2.346], [7.047, 4.511, 3.243], [9.243, 8.654, 3.443], [7.617, 8.694, 1.097], [2.158, 9.669, 3.41]], "Si": [[7.429, 1.337, 10.018], [9.909, 9.32, 8.499], [8.059, 7.796, 2.559], [1.843, 9.938, 1.737], [1.382, 7.23, 5.646], [8.383, 3.783, 4.126], [9.017, 0.229, 7.005], [9.539, 3.968, 10.286], [8.134, 5.836, 6.51], [3.388, 3.997, 9.069], [10.071, 7.712, 4.662], [3.527, 9.031, 4.215], [5.691, 7.376, 7.49], [2.171, 1.382, 0.226], [4.883, 3.062, 0.052], [10.253, 5.34, 2.11], [7.446, 5.179, 1.656], [5.408, 4.481, 3.8], [6.04, 7.71, 4.094], [6.127, 3.345, 8.61], [10.224, 1.803, 0.008], [9.675, 3.43, 7.046], [4.894, 9.431, 6.72], [4.402, 8.475, 1.299], [1.72, 4.221, 3.282], [4.489, 5.637, 0.971], [1.007, 5.239, 8.648], [1.022, 1.301, 8.086], [1.015, 10.436, 4.476], [6.657, 9.77, 8.981], [6.321, 7.785, 0.25], [7.949, 8.942, 6.21], [3.176, 0.777, 6.011], [8.464, 7.125, 9.366], [4.072, 0.62, 8.913], [0.056, 1.436, 2.341], [9.092, 10.321, 3.773], [1.678, 6.796, 1.149], [7.801, 10.426, 0.822], [0.99, 2.596, 5.212], [2.819, 5.059, 6.201]]}}, "run_times": ["melt and quenches on learned NEPs in LAMMPS, and an anneal on PET-MAD-S 1.6, 6 runs (97 to 103 atoms): 5,422 to 5,824 s each on 4 vCPUs (AMD EPYC).", "r²SCAN+rVV10 relaxation in VASP, 6 runs (97 to 103 atoms): 426 to 1,822 s each on 16 vCPUs (AMD EPYC).", "r²SCAN response to a field in VASP, 4 runs (97 to 103 atoms): 1,480 to 3,195 s each on 16 vCPUs (AMD EPYC).", "r²SCAN+rVV10 force constants in VASP, 4 runs (97 to 103 atoms): 684 to 1,531 s each on 16 vCPUs (AMD EPYC).", "r²SCAN+rVV10 elastic constants in VASP, 6 runs (97 to 103 atoms): 745 to 1,542 s each on 16 vCPUs (AMD EPYC).", "HSE06 levels in VASP, 4 runs (97 to 103 atoms): 94 to 110 s each on 16 vCPUs (AMD EPYC).", "r²SCAN optical spectrum in VASP, 4 runs (97 to 103 atoms): 305 to 477 s each on 16 vCPUs (AMD EPYC).", "r²SCAN response to a field in VASP (again, by damped steps, as the Born charges had missed their sum rule), with no result: 17,952 s on 16 vCPUs (AMD EPYC).", "r²SCAN response to a field in VASP (again, by damped steps, as the Born charges had missed their sum rule) (103 atoms): 9,329 s on 16 vCPUs (AMD EPYC)."]}